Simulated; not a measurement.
{"formula": "CaCuAg", "space_group": "P2_1/c", "property": "electric field gradients and quadrupole couplings", "method": {"name": "r²SCAN", "program": "dft", "known_error": "In our tests on 74 crystals, 83 quadrupole couplings of various elements lay typically 10% from the measured ones, and within 25% four times in five, though small ones can be far off."}, "notes": ["The gradients are for atoms at rest. Vzz is the tensor's principal value of largest size. A coupling is the size of eQVzz/h, for the isotope's tabulated quadrupole moment Q (Stone, IAEA, INDC(NDS)-0833, 2021)."], "caution": "Some of these results are doubtful; see the notes after them.", "values": {"sites": {"Ca": {"Vzz_1e21_V_per_m2": -1.35, "asymmetry": 0.53, "isotope": "43Ca", "quadrupole_coupling_size_MHz": 1.33, "highest_NQR_line_MHz": 0.277}, "Cu": {"Vzz_1e21_V_per_m2": 3.65, "asymmetry": 0.83, "Vzz_axis": "at 79° to its shortest bond (to Cu)", "isotope": "63Cu", "quadrupole_coupling_size_MHz": 19.4, "highest_NQR_line_MHz": 10.7}, "Ag": {"Vzz_1e21_V_per_m2": 6.43, "asymmetry": 0.6}}}, "structure": {"cell": {"a": 6.065, "b": 5.554, "c": 7.901, "beta": 112.29}, "sites": [["Ca", "4e", 0.194, 0.1163, 0.3757], ["Cu", "4e", 0.1803, 0.6126, 0.5256], ["Ag", "4e", 0.4044, 0.5992, 0.2967]], "relaxed_in": "r²SCAN", "starting_structure": "a calculated one from the Alexandria database"}, "ground_state": {"method": "r²SCAN", "program": "dft", "energy_above_hull_meV_per_atom": 49, "magnetic_order": "none"}, "notes_on_the_results": {"notes": ["By Löwdin's projections, Cu's d orbitals hold 9.80 electrons, and dxy + dx²−y² − (dxz + dyz)/2 − dz² is 0.00, with z along the axis of Vzz. These counts move charge from anions to cations, so they compare only between sites with like neighbours, and to about 0.03 electron. A positive imbalance makes Vzz more positive, but uneven p orbitals, which aren't counted, often outweigh it.", "At Ca and Ag, a coarser mesh of k-points may change the gradient by up to a quarter, or by 0.04 × 10²¹ V/m² where it is small.", "Where the asymmetry is near 1, Vzz's sign and axis say little."]}, "run_times": {"this_property": ["r²SCAN single point with electric field gradients, 2 runs (12 atoms): 19 s (350 k-points) and 31 s (768 k-points) on 16 vCPUs.", "r²SCAN single point (12 atoms, 350 k-points): 23 s on 16 vCPUs (AMD EPYC).", "Together these used 19 vCPU-minutes."]}}